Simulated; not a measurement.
{"material": "amorphous SiO₂/largely crystalline HfO₂ with an oxide layer of 75% V and 25% Zr", "family": "dipole layers between amorphous silica and largely crystalline hafnia", "design": {"dopant": "Zr", "codopant": "V", "share": 75}, "added_cations_1e14_per_cm2": {"V": 5.44, "Zr": 1.81}, "method": "Learned potentials made this structure. NEP89 quenched the two films, and PET-MAD relaxed them, and then, with every mass set to 25 u, melted the middle of the stack at 5000 K, held it at 3200 K for 4.5 ps, cooled it to 1400 K in 9 ps and then to 100 K, and relaxed it. r²SCAN at 500 eV (PAW, Γ point, dipole correction) then relaxed it for up to 12 steps, towards 0.12 eV/Å. Atoms tagged 0 stayed where the potentials put them, and those tagged 2 moved as one body. The undoped stacks' and crystalline oxides' values were calculated beforehand in the DFT code, with the same PAW files. A threshold shift is the vacuum step of a blank, which is the same stack with a layer of HfO₂, less this stack's.", "check_against_measurements": "This method missed its check: for six elements, differences between mean shifts were 0.32 V off, where 0.25 was allowed and predicting no change gives 0.44. That supports a large change's direction, and not its size. The other quantities are unchecked. No measured shift was compared for V. No measured shift was compared for Zr.", "limits": "There is no silicon channel, gate metal or fixed charge, and the layer was put at the interface by hand. The potentials have no explicit long-range electrostatics. PET-MAD's energies favour large dipoles more than r²SCAN's do, so it probably exaggerates differences between layers. The slab's free faces can set its gap. The melt's height is fixed by an assumed volume for each oxide, which the added thickness mostly repeats.", "note": "This is one small glass. Its step scatters from glass to glass by 0.6 to 1.2 V, depending on the layer, so only the mean of many is a prediction. A state's shares are as the DFT code divides it among the atoms, and another division would give other shares.", "zero_of_the_shifts": "The blank only adds HfO₂ to HfO₂, which should shift nothing, yet its vacuum step lies 0.26 ± 0.05 V from that of the stack with no layer, for an unknown cause. So the zero of these shifts is unsure by about that much, and those from the blank were mostly more negative than the measured ones. This layer's mean shift is negative from the blank and positive from the stack with no layer, so the calculation doesn't show which way it moves a threshold.", "threshold_shift_of_all_cells_V": {"mean": -0.141, "standard_error": 0.065, "cells": 125, "mean_from_the_stack_with_no_layer": 0.126}, "r2SCAN": {"vacuum_step_hafnia_less_silica_eV": -2.155, "slab_gap_eV": 1.327, "highest_filled_state_shares": {"O": 0.96, "Si": 0.01, "Hf": 0.0, "V": 0.03, "Zr": 0.0}, "lowest_empty_state_shares": {"O": 0.27, "Si": 0.0, "Hf": 0.05, "V": 0.68, "Zr": 0.0}, "threshold_shift_V": 0.563, "largest_force_left_eV_per_angstrom": 0.119, "dopants": {"V": {"effective_coordination_number": 3.85, "oxygen_bond_angstrom": 1.73, "share_of_its_oxygens_on_Si": 0.33, "share_of_its_oxygens_on_Hf": 0.42}, "Zr": {"effective_coordination_number": 4.72, "oxygen_bond_angstrom": 2.059, "share_of_its_oxygens_on_Si": 0.1, "share_of_its_oxygens_on_Hf": 0.6}}, "Si_O_Si_bridges": 43, "oxygens_on_one_Si": 10, "O_O_bonds": 0}, "structure_from_the_learned_potentials": {"cell_angstrom": [10.5, 10.5, 30.0], "elements": "O O O Si O O Si O O Si Si Si O O Si Si O Si O Si O Si Si Si O O Si O Si O O O Si Si O O Si O O Si O O Si O O O O O O O O O O Si O Si Si O O Si O O O O O O O O Si O O O O O O O Hf Hf Hf Hf Hf Hf O Hf O Hf O O O O Hf O Hf O O O Hf O O Hf O O O O O O Hf Hf O O O O Hf Hf O O O O O O O O O O Hf O O O O O Hf Hf Hf Hf O Hf O Hf O O O O O Hf V O O O O Zr O O O O O O O O O V V O O O V Zr O O O V V", "tags": "100100001000001110111101111100100010100001000010111100110001100001110101211222212111111212221122221122111111212121212111212221212211222212121221111111111111111111111111111", "positions_angstrom": [[0.154, 1.234, 12.839], [1.394, 6.51, 7.554], [8.62, 4.161, 5.296], [10.464, 7.011, 11.314], [8.257, 10.079, 8.836], [5.277, 7.773, 5.768], [3.845, 8.242, 6.336], [9.301, 0.424, 6.735], [5.264, 8.706, 9.819], [4.896, 7.31, 9.047], [1.675, 0.043, 8.922], [8.517, 4.153, 8.424], [9.757, 8.275, 7.468], [2.667, 0.768, 7.885], [7.61, 0.579, 9.972], [4.364, 2.287, 11.856], [3.497, 3.409, 12.657], [6.628, 7.547, 6.622], [4.308, 6.433, 10.262], [2.812, 10.117, 11.84], [4.307, 2.57, 10.239], [9.124, 1.053, 12.402], [4.367, 3.67, 6.339], [6.338, 8.563, 11.026], [8.877, 1.131, 10.817], [9.257, 6.01, 11.704], [7.823, 5.774, 11.102], [10.437, 9.798, 14.785], [2.022, 5.938, 6.171], [6.277, 7.185, 8.189], [6.923, 10.053, 11.05], [3.202, 4.806, 6.205], [3.911, 0.792, 6.874], [8.727, 9.536, 7.386], [6.629, 1.847, 9.568], [3.847, 7.892, 7.94], [0.87, 0.405, 14.054], [3.892, 2.138, 5.916], [4.679, 3.568, 7.928], [0.535, 7.675, 8.274], [0.061, 2.708, 6.465], [7.002, 4.935, 12.251], [7.195, 4.681, 5.967], [7.486, 8.92, 6.554], [1.434, 8.998, 8.518], [0.747, 5.16, 5.454], [8.153, 7.963, 14.248], [3.81, 9.864, 6.093], [0.095, 7.114, 9.712], [5.831, 2.478, 12.586], [5.886, 7.434, 17.838], [4.015, 0.714, 12.036], [7.202, 4.192, 7.504], [10.064, 4.243, 6.116], [7.278, 7.253, 10.709], [4.091, 7.274, 11.73], [5.148, 2.332, 8.857], [7.341, 6.294, 5.905], [0.371, 0.977, 8.721], [3.499, 4.769, 13.593], [2.072, 0.127, 10.48], [2.702, 7.331, 5.582], [9.688, 4.899, 7.567], [8.979, 2.593, 8.541], [5.714, 4.137, 5.489], [1.142, 6.178, 12.032], [3.703, 6.099, 12.701], [8.05, 4.826, 9.797], [9.943, 1.676, 7.589], [5.459, 8.004, 12.275], [5.21, 1.019, 7.87], [3.066, 8.525, 11.586], [9.96, 0.836, 24.704], [2.751, 3.493, 16.533], [2.799, 1.751, 20.622], [1.211, 3.229, 22.688], [2.963, 4.646, 23.169], [1.21, 1.984, 24.276], [8.216, 7.228, 24.279], [9.982, 5.701, 19.488], [6.463, 4.648, 23.168], [8.036, 3.056, 20.461], [4.727, 6.144, 19.681], [8.313, 8.365, 20.601], [8.433, 2.491, 12.88], [3.113, 0.049, 19.183], [4.894, 9.357, 19.351], [8.222, 8.478, 22.696], [4.122, 3.841, 18.821], [1.212, 5.757, 22.888], [9.963, 9.893, 23.182], [1.214, 8.478, 22.695], [1.238, 3.02, 20.623], [4.93, 8.135, 15.662], [9.966, 8.525, 24.658], [2.962, 8.527, 24.652], [8.212, 1.982, 24.274], [2.96, 3.279, 24.644], [6.458, 4.363, 20.801], [6.68, 5.923, 19.126], [9.961, 3.278, 24.649], [4.711, 0.508, 22.885], [9.918, 4.283, 21.028], [9.986, 7.049, 20.992], [2.925, 9.54, 21.01], [2.812, 7.052, 20.741], [4.695, 7.906, 20.715], [2.822, 5.632, 19.162], [4.714, 5.761, 22.881], [6.221, 10.192, 17.299], [6.46, 3.278, 24.64], [2.903, 4.308, 21.021], [2.96, 9.895, 23.178], [6.486, 0.348, 19.311], [2.967, 6.084, 24.697], [6.737, 9.73, 21.034], [8.214, 0.505, 22.889], [3.477, 9.546, 17.412], [0.129, 7.206, 14.34], [3.409, 6.085, 17.313], [2.962, 0.838, 24.7], [10.016, 1.749, 20.268], [1.21, 0.506, 22.891], [4.709, 3.234, 22.685], [6.461, 9.896, 23.177], [6.636, 7.189, 20.805], [6.464, 6.084, 24.696], [8.483, 9.941, 19.093], [8.218, 3.229, 22.687], [8.214, 5.758, 22.885], [0.91, 2.517, 16.745], [4.602, 2.863, 20.586], [4.71, 1.984, 24.27], [4.715, 7.231, 24.275], [9.962, 6.083, 24.701], [9.963, 4.644, 23.173], [6.415, 1.83, 20.841], [1.214, 7.23, 24.28], [4.705, 1.401, 19.03], [6.465, 8.526, 24.649], [9.996, 9.622, 21.072], [4.713, 8.483, 22.693], [6.459, 0.838, 24.698], [1.166, 8.248, 20.604], [9.436, 8.72, 13.714], [2.081, 10.178, 13.273], [9.911, 4.649, 13.918], [7.15, 3.511, 14.917], [5.314, 2.497, 16.701], [4.983, 6.154, 16.216], [1.082, 9.814, 19.173], [10.109, 8.426, 12.015], [1.072, 6.837, 18.983], [10.293, 1.018, 17.79], [6.467, 5.021, 17.223], [8.452, 7.005, 18.992], [2.075, 4.917, 14.345], [1.103, 4.199, 18.98], [7.568, 2.044, 18.613], [3.884, 2.68, 17.497], [5.088, 8.933, 17.179], [4.688, 4.891, 14.688], [8.53, 10.26, 13.13], [8.317, 4.451, 18.941], [7.108, 3.451, 13.241], [7.624, 3.348, 16.997], [2.379, 1.559, 17.938], [9.569, 3.359, 16.663], [1.256, 1.494, 15.18], [10.04, 0.266, 19.242], [0.593, 5.711, 13.716]]}, "structure_after_r2SCAN": {"cell_angstrom": [10.5, 10.5, 30.0], "elements": "O O O Si O O Si O O Si Si Si O O Si Si O Si O Si O Si Si Si O O Si O Si O O O Si Si O O Si O O Si O O Si O O O O O O O O O O Si O Si Si O O Si O O O O O O O O Si O O O O O O O Hf Hf Hf Hf Hf Hf O Hf O Hf O O O O Hf O Hf O O O Hf O O Hf O O O O O O Hf Hf O O O O Hf Hf O O O O O O O O O O Hf O O O O O Hf Hf Hf Hf O Hf O Hf O O O O O Hf V O O O O Zr O O O O O O O O O V V O O O V Zr O O O V V", "tags": "100100001000001110111101111100100010100001000010111100110001100001110101211222212111111212221122221122111111212121212111212221212211222212121221111111111111111111111111111", "positions_angstrom": [[0.243, 1.382, 12.806], [1.394, 6.51, 7.554], [8.62, 4.161, 5.296], [10.49, 7.032, 11.342], [8.257, 10.079, 8.836], [5.277, 7.773, 5.768], [3.845, 8.242, 6.336], [9.301, 0.424, 6.735], [5.277, 8.706, 9.824], [4.896, 7.31, 9.047], [1.675, 0.043, 8.922], [8.517, 4.153, 8.424], [9.757, 8.275, 7.468], [2.667, 0.768, 7.885], [7.629, 0.584, 9.97], [4.415, 2.261, 11.844], [3.53, 3.364, 12.654], [6.628, 7.547, 6.622], [4.345, 6.42, 10.265], [2.878, 10.1, 11.796], [4.322, 2.58, 10.241], [9.216, 1.147, 12.354], [4.367, 3.67, 6.339], [6.372, 8.574, 11.012], [8.932, 1.115, 10.779], [9.303, 6.002, 11.684], [7.869, 5.805, 11.074], [10.544, 10.038, 14.803], [2.022, 5.938, 6.171], [6.277, 7.185, 8.189], [6.951, 10.062, 11.063], [3.202, 4.806, 6.205], [3.911, 0.792, 6.874], [8.727, 9.536, 7.386], [6.636, 1.847, 9.572], [3.847, 7.892, 7.94], [1.01, 0.556, 13.992], [3.892, 2.138, 5.916], [4.679, 3.568, 7.928], [0.535, 7.675, 8.274], [0.061, 2.708, 6.465], [7.021, 4.989, 12.234], [7.195, 4.681, 5.967], [7.486, 8.92, 6.554], [1.434, 8.998, 8.518], [0.747, 5.16, 5.454], [8.424, 8.053, 14.391], [3.81, 9.864, 6.093], [0.132, 7.127, 9.737], [5.892, 2.464, 12.564], [6.298, 7.256, 17.696], [4.094, 0.681, 11.999], [7.202, 4.192, 7.504], [10.064, 4.243, 6.116], [7.34, 7.288, 10.685], [4.144, 7.254, 11.731], [5.148, 2.332, 8.857], [7.341, 6.294, 5.905], [0.371, 0.977, 8.721], [3.619, 4.723, 13.58], [2.109, 0.118, 10.468], [2.702, 7.331, 5.582], [9.688, 4.899, 7.567], [8.979, 2.593, 8.541], [5.714, 4.137, 5.489], [1.194, 6.27, 12.104], [3.77, 6.071, 12.702], [8.051, 4.833, 9.793], [9.943, 1.676, 7.589], [5.515, 7.984, 12.265], [5.21, 1.019, 7.87], [3.119, 8.503, 11.586], [10.392, 0.63, 24.525], [3.262, 3.367, 16.39], [3.215, 1.549, 20.435], [1.643, 3.023, 22.509], [3.396, 4.44, 22.99], [1.643, 1.777, 24.097], [8.649, 7.022, 24.1], [10.393, 5.518, 19.305], [6.895, 4.441, 22.99], [8.47, 2.848, 20.289], [5.154, 5.953, 19.541], [8.739, 8.172, 20.42], [8.523, 2.633, 12.699], [3.546, -0.145, 18.974], [5.325, 9.172, 19.165], [8.654, 8.271, 22.517], [4.567, 3.64, 18.675], [1.645, 5.55, 22.71], [10.396, 9.686, 23.003], [1.646, 8.272, 22.517], [1.667, 2.814, 20.454], [5.39, 7.929, 15.491], [10.399, 8.318, 24.479], [3.394, 8.32, 24.473], [8.644, 1.775, 24.095], [3.393, 3.073, 24.465], [6.875, 4.16, 20.648], [7.097, 5.722, 18.988], [10.394, 3.071, 24.47], [5.144, 0.302, 22.706], [10.378, 4.107, 20.847], [10.412, 6.861, 20.812], [3.367, 9.338, 20.824], [3.241, 6.854, 20.582], [5.118, 7.73, 20.536], [3.272, 5.425, 18.999], [5.146, 5.554, 22.702], [6.674, 9.998, 17.12], [6.892, 3.071, 24.461], [3.307, 4.111, 20.844], [3.392, 9.688, 22.999], [6.929, 0.161, 19.114], [3.399, 5.877, 24.518], [7.167, 9.536, 20.846], [8.646, 0.298, 22.711], [3.922, 9.366, 17.222], [0.498, 7.506, 14.388], [3.846, 5.928, 17.175], [3.394, 0.632, 24.521], [10.428, 1.553, 20.166], [1.642, 0.3, 22.712], [5.142, 3.028, 22.506], [6.894, 9.689, 22.998], [7.061, 7.006, 20.65], [6.896, 5.878, 24.517], [8.937, 9.754, 18.904], [8.65, 3.023, 22.509], [8.647, 5.551, 22.706], [1.345, 2.517, 16.71], [5.042, 2.651, 20.414], [5.143, 1.778, 24.091], [5.147, 7.024, 24.096], [10.395, 5.876, 24.522], [10.396, 4.438, 22.994], [6.855, 1.63, 20.678], [1.646, 7.023, 24.101], [5.146, 1.204, 18.87], [6.897, 8.32, 24.47], [10.428, 9.432, 20.894], [5.145, 8.276, 22.514], [6.892, 0.631, 24.519], [1.601, 8.044, 20.42], [9.61, 8.874, 13.75], [2.116, 10.195, 13.206], [10.054, 5.036, 14.1], [7.41, 3.529, 14.826], [5.799, 2.29, 16.565], [5.41, 5.965, 16.058], [1.511, 9.628, 18.998], [10.144, 8.457, 12.042], [1.511, 6.608, 18.824], [10.76, 0.938, 17.702], [6.842, 4.828, 17.123], [8.87, 6.813, 18.831], [2.261, 4.944, 14.433], [1.526, 3.921, 18.738], [8.008, 1.855, 18.452], [4.346, 2.482, 17.324], [5.537, 8.743, 17.002], [4.943, 4.759, 14.521], [8.643, 10.377, 13.144], [8.724, 4.263, 18.804], [7.158, 3.488, 13.162], [8.031, 3.189, 16.834], [2.852, 1.386, 17.731], [9.971, 3.256, 16.56], [1.598, 1.616, 15.051], [10.477, 0.092, 19.093], [0.842, 5.941, 13.855]]}, "run_times": ["melt and quench of 2 cells with the learned potential PET-MAD, 64 runs (171 atoms): 2,370 to 6,006 s each on 4 vCPUs (AMD EPYC, Intel Xeon).", "r²SCAN relaxation, 128 runs (171 atoms): 114 to 1,258 s each on 16 vCPUs (AMD EPYC, Intel Xeon).", "HSE06 single point, 3 runs (171 atoms): 1,173 to 1,382 s each on 16 vCPUs (Intel Xeon)."]}